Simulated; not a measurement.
{"formula": "Ca4Zn2Ga", "space_group": "R-3m", "property": "Bader charges", "method": {"name": "r²SCAN, with Bader's analysis of the density", "program": "our DFT code", "known_error": "In our tests on over 100 crystals, our DFT code's and VASP's mean charges of an element differed by 0.01 e in the median, and by about 0.3 e at most, in perchlorates, where our DFT code's match a calculation with all the electrons."}, "notes": ["Sites are numbered by element in the order of the structure's list, and are given only where an element's atoms differ by 0.05 e or more.", "A Bader charge is not an oxidation state: in a salt it's usually smaller, and in an alloy it also counts how the atoms share the space.", "Our own script averages the atoms' charges, and gives any maximum of the density on a bond between two like atoms of a non-metal or metalloid to those atoms.", "Electrons between the atoms, as in an electride, count as an atom's unless the density has a maximum there."], "values": {"mean_charges_e": {"Ca": 1.24, "Zn": -1.69, "Ga": -1.58}, "charges_of_unlike_sites_e": {"Ca1": 1.21, "Ca2": 1.27}, "mean_basin_volumes_Å3": {"Ca": 17.6, "Zn": 43.9, "Ga": 35.9}}, "structure": {"cell": {"a": 5.148, "c": 25.396}, "sites": [["Ca", "6c", 0, 0, 0.1245], ["Ca", "6c", 0, 0, 0.3753], ["Zn", "6c", 0, 0, 0.2514], ["Ga", "3a", 0, 0, 0]], "relaxed_in": "r²SCAN", "starting_structure": "a calculated one from the Alexandria database"}, "ground_state": {"method": "r²SCAN", "program": "our DFT code", "energy_above_hull_meV_per_atom": 78, "magnetic_order": "none"}, "run_times": {"this_property": ["Our DFT code, r²SCAN single point with Bader charges (7 atoms, 500 k-points): 16 s on 4 vCPUs (Intel Xeon)."]}}